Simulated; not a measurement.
{"formula": "Mg2CdIO6", "space_group": "R3", "property": "relaxed structure and formation energy", "method": {"name": "r²SCAN", "program": "dft", "known_error": "On oxides and halides in our tests, it missed measured formation enthalpies by 0.07 eV per atom and volumes by 1% on average. Its competing phases and elements may have used any of our builds. Put on one zero, their energies agreed within 0.13 meV per atom in nine of ten, but about one magnetic run in fifty ended in another state."}, "notes": ["A learned potential took the relaxation's first steps, and DFT finished it. No distortion of lower symmetry was looked for, except any that an order of spins or orbitals brings, so the crystal may be unstable against one.", "The values with spin–orbit coupling rest on a further run, with no atom moved and the spins started along c. All the others leave it out.", "The hull is built from a list of measured and predicted phases of these elements, in the same method. Most of those were relaxed by a learned potential and then loosely by DFT, which in a few left the potential's cell as it was.", "A label such as Mg1 counts that element's sites, in the structure's order.", "The formation energy is relative to hcp Mg, hcp Cd, solid I₂ and O₂ molecules.", "Our list of phases has no other structure of this formula, so none was compared.", "Its gap is called direct or indirect in the zone of the magnetic cell, which is twice as large as the crystal's primitive cell and folds its bands.", "The gap of an oxide of Zn, Cd, In or tetravalent Sn in r²SCAN is often half the real one.", "r²SCAN can choose the wrong magnetic order, or give one to a crystal that really has none."], "structure": {"cell": {"a": 5.359, "c": 14.206}, "sites": [["Mg", "3a", 0, 0, 0], ["Mg", "3a", 0, 0, 0.4867], ["Cd", "3a", 0, 0, 0.213], ["I", "3a", 0, 0, 0.6928], ["O", "9b", 0.017, 0.3526, 0.7569], ["O", "9b", 0.0333, 0.7403, 0.602]], "relaxed_in": "r²SCAN", "before_relaxation": {"source": "a calculated one from the Alexandria database", "space_group": "R3", "cell": {"a": 5.41, "c": 14.511}, "sites": [["Mg", "3a", 0, 0, 0], ["Mg", "3a", 0, 0, 0.4868], ["Cd", "3a", 0, 0, 0.2125], ["I", "3a", 0, 0, 0.6917], ["O", "9b", 0.0174, 0.346, 0.757], ["O", "9b", 0.0347, 0.7392, 0.6012]]}}, "values": {"formation_energy_eV_per_atom": -1.548, "energy_above_hull_meV_per_atom": 67, "cohesive_energy_eV_per_atom": 3.83, "band_gap_eV": 0.43, "gap_is_direct": false, "least_direct_gap_eV": 0.76, "density_g_per_cm3": 5.41, "volume_Å3_per_atom": 11.78, "magnetic_order": "antiferromagnetic", "kind_of_order_is_decided_in_this_method": true, "net_moment_μB_per_formula_unit": 0.0, "formation_energy_with_spin_orbit_eV_per_atom": -1.539, "band_gap_with_spin_orbit_eV": 0.43, "dimensions_of_bonding": 3, "is_polar": true, "nearest_neighbours_Å": {"I–O": 1.97, "Mg–O": 2.04, "Cd–O": 2.23}, "neighbours": {"Mg1": "6 O (3 at 2.05 and 3 at 2.12 Å) [MgO₆ octahedron, angles 79 to 102°]", "Mg2": "6 O (3 at 2.04 and 3 at 2.21 Å) [MgO₆ octahedron, angles 71 to 102°]", "Cd": "6 O (3 at 2.23 and 3 at 2.43 Å) [CdO₆ octahedron, angles 74 to 108°]", "I": "6 O (3 at 1.97 and 3 at 2.06 Å) [IO₆ octahedron, angles 82 to 102°]", "O1": "2 Mg at 2.04 and 2.12 Å, 1 I at 2.06 Å and 1 Cd at 2.43 Å", "O2": "1 I at 1.97 Å, 2 Mg at 2.05 and 2.21 Å and 1 Cd at 2.23 Å"}, "shortest_distances_of_other_pairs_Å": {"Mg–Cd": 3.03, "Mg–Mg": 3.78}, "lowest_mixture_of_other_formulas": [{"formula": "Cd5I2O12", "space_group": "P2_1", "share_of_atoms": 0.38, "formation_energy_eV_per_atom": -0.886, "structure_is_by_analogy": true}, {"formula": "MgO", "space_group": "Fm-3m", "share_of_atoms": 0.3, "formation_energy_eV_per_atom": -2.973, "structure_is_from": "the Materials Project"}, {"formula": "Mg(IO3)2", "space_group": "P2_1", "share_of_atoms": 0.225, "formation_energy_eV_per_atom": -0.979, "structure_is_from": "the Materials Project"}, {"formula": "Mg5I2O12", "space_group": "P1", "share_of_atoms": 0.095, "formation_energy_eV_per_atom": -1.749, "structure_is_by_analogy": true}], "energy_above_that_mixture_meV_per_atom": 67}, "notes_on_the_results": {"notes": ["Through its 6 O, Mg1 shares a face with 1 Cd, edges with 3 I, and corners with 6 Mg (Mg–O–Mg 131 to 140°) and 3 Cd. Through its 6 O, Mg2 shares a face with 1 I, edges with 3 Cd, and corners with 6 Mg (Mg–O–Mg 131 to 140°) and 3 I. Through its 6 O, Cd shares a face with 1 Mg, edges with 3 Mg, and corners with 3 Mg and 6 I. Through its 6 O, I shares a face with 1 Mg, edges with 3 Mg, and corners with 3 Mg and 6 Cd."]}, "run_times": {"relaxation_and_ground_state": ["The learned potential PET-MAD, first guess at the structure, which DFT may not use (10 atoms): 12 s on 4 vCPUs (Intel Xeon).", "r²SCAN single point, 4 runs (10 atoms): from 10 s (196 k-points, light settings) to 17 s (200 k-points, spin-polarised, light settings) on 4 vCPUs (Intel Xeon), summing to 59 s.", "r²SCAN single point, 8 runs (spin-polarised): from 8 s (20 atoms, 98 k-points, light settings) to 27 s (20 atoms, 400 k-points) on 16 vCPUs (Intel Xeon), summing to 2.4 min.", "r²SCAN relaxation (10 atoms, 7×7×7 k-mesh, spin-polarised, 6 steps): 22 s on 16 vCPUs (Intel Xeon).", "r²SCAN single point with band energies, 4 runs (20 atoms, spin-polarised): from 8 s (50 k-points, bands at 10 k-points) to 56 s (400 k-points, bands at 98 k-points) on 16 vCPUs (Intel Xeon), summing to 2.0 min.", "r²SCAN+SOC single point with band energies (20 atoms, 50 k-points, bands at 10 k-points): 19 s on 16 vCPUs (Intel Xeon).", "Together these used 87 vCPU-minutes."]}}